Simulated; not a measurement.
{"formula": "CsYCdTe3", "space_group": "Cmcm", "property": "phonon spectrum", "method": {"name": "harmonic phonons by finite displacements in r²SCAN+rVV10", "program": "The DFT code for the forces and phonopy 4.13 for the interpolation, with our own scripts for the force constants and sums", "known_error": "In our tests of r²SCAN on insulators without moments, the highest optical frequency at Γ, without any longitudinal shift, was typically 1.3% from the measured one (91 crystals) and the entropy at 298 K 1.2% (62), with nine in ten within about 6 and 4%, but one soft polar mode was 30% too low."}, "notes": ["The force constants are from frozen waves at 6 distinct wavevectors, on a superlattice that is at least 8 Å across.", "The LO–TO splitting is from Born charges and ε∞ found by perturbation theory with r²SCAN.", "The optical frequencies at Γ are without the shift of the longitudinal modes.", "On a superlattice under 10 Å across the displacements may be off by 5% or more, since it has few of the long waves on which they rest.", "The sums over the modes are given whether or not the crystal survives to each temperature, and leave out anharmonicity and thermal expansion.", "An instability between the calculated wavevectors could be missed, as could a weak one to a uniform strain.", "The Debye temperature is that of a Debye spectrum with the same mean frequency, and can lie far from the usual one, which rests on the sound waves.", "The dispersion's lines are in the reciprocal axes of the conventional cell, and run from Γ up to the wave that doubles the primitive cell. A point with * is interpolated, which is least sure for the lowest branches, and can make a real mode imaginary. At ζ = 0 the longitudinal modes have their shift for that direction. On a superlattice under 10 Å across, a low mode with * can be off by half or more, as one was in our test of HfVGe.", "Wavevectors q are in the reciprocal axes of the conventional cell. After ≡ comes the shortest equivalent one.", "The values leave out spin–orbit coupling.", "The remaining notes are on the crystal's structure and ground state.", "The gap in r²SCAN+rVV10 is typically 20 to 30% too narrow, by our tests.", "With spin–orbit coupling a gap in r²SCAN+rVV10 is usually too narrow, so it needn't be nearer the real one than the gap without."], "values": {"has_imaginary_modes": false, "highest_frequency_cm-1": 188, "optical_frequencies_at_gamma_cm-1": [32, 39, 39, 43, 47, 54, 56, 56, 57, 58, 58, 64, 69, 73, 84, 86, 98, 107, 111, 120, 120, 121, 123, 123, 127, 129, 130, 142, 142, 160, 165, 179, 179], "highest_longitudinal_frequency_at_gamma_cm-1": 188, "frequencies_at_zone_boundary_cm-1": {"q = (1, 0, 0) ≡ (0, 1, 0)": [18, 24, 28, 33, 38, 43, 43, 44, 45, 45, 51, 58, 60, 61, 68, 69, 74, 84, 86, 98, 108, 113, 120, 120, 121, 123, 123, 128, 130, 131, 142, 142, 159, 163, 183, 188], "q = (0, 0, 1/2)": [18, 18, 24, 24, 38, 38, 50, 50, 51, 51, 56, 56, 60, 60, 66, 66, 83, 83, 85, 85, 106, 106, 120, 120, 124, 124, 130, 130, 133, 133, 157, 157, 164, 164, 179, 179], "q = (1, 0, 1/2) ≡ (0, 1, 1/2)": [25, 25, 33, 33, 41, 41, 44, 44, 52, 52, 53, 53, 57, 57, 66, 66, 83, 83, 85, 85, 105, 105, 120, 120, 125, 125, 130, 130, 133, 133, 151, 151, 158, 158, 184, 184], "q = (1/2, 1/2, 0)": [36, 37, 40, 42, 47, 51, 54, 56, 57, 59, 60, 64, 66, 73, 75, 84, 84, 86, 92, 94, 108, 109, 119, 122, 123, 126, 129, 130, 133, 135, 138, 140, 161, 161, 167, 180], "q = (1/2, 1/2, 1/2)": [38, 38, 41, 41, 51, 51, 53, 53, 59, 59, 63, 63, 72, 72, 83, 83, 85, 85, 90, 90, 103, 103, 121, 121, 125, 125, 128, 128, 137, 137, 149, 149, 151, 151, 176, 176]}, "dispersion_cm-1": {"(ζ, 0, 0)": {"ζ = 0": [0, 0, 0, 32, 39, 39, 43, 47, 55, 56, 56, 57, 58, 58, 64, 69, 73, 84, 86, 98, 107, 111, 121, 121, 123, 123, 127, 129, 129, 142, 142, 160, 165, 169, 179, 179], "ζ = 1/2*": [38, 39, 41, 41, 43, 51, 51, 56, 59, 60, 62, 63, 66, 71, 76, 84, 84, 86, 92, 94, 108, 109, 119, 122, 123, 126, 129, 129, 133, 135, 139, 140, 161, 161, 167, 180], "ζ = 1": [18, 24, 28, 33, 38, 43, 43, 44, 45, 45, 51, 58, 60, 61, 68, 69, 74, 84, 86, 98, 108, 113, 120, 120, 121, 123, 123, 128, 130, 131, 142, 142, 159, 163, 183, 188]}, "(0, ζ, 0)": {"ζ = 0": [0, 0, 0, 32, 39, 39, 43, 47, 54, 56, 56, 57, 58, 59, 64, 73, 79, 84, 86, 98, 107, 111, 120, 121, 121, 123, 123, 127, 129, 130, 142, 142, 161, 165, 179, 188], "ζ = 1/2*": [12, 16, 21, 30, 40, 41, 42, 43, 49, 53, 54, 56, 59, 62, 67, 74, 74, 84, 86, 98, 108, 112, 120, 121, 121, 123, 123, 127, 129, 131, 142, 142, 160, 164, 181, 188], "ζ = 1": [18, 24, 28, 33, 38, 43, 43, 44, 45, 45, 51, 58, 60, 61, 68, 69, 74, 84, 86, 98, 108, 113, 120, 120, 121, 123, 123, 128, 130, 131, 142, 142, 159, 163, 183, 188]}, "(0, 0, ζ)": {"ζ = 0": [0, 0, 0, 32, 39, 39, 43, 47, 54, 56, 56, 58, 58, 59, 64, 69, 74, 84, 86, 98, 107, 111, 120, 121, 121, 123, 127, 129, 130, 142, 142, 160, 165, 167, 179, 180], "ζ = 1/4*": [9, 13, 22, 28, 34, 43, 45, 47, 53, 56, 56, 56, 59, 60, 64, 68, 76, 85, 86, 93, 107, 107, 120, 120, 122, 126, 128, 129, 130, 137, 149, 161, 163, 166, 179, 180], "ζ = 1/2": [18, 18, 24, 24, 38, 38, 50, 50, 51, 51, 56, 56, 60, 60, 66, 66, 83, 83, 85, 85, 106, 106, 120, 120, 124, 124, 130, 130, 133, 133, 157, 157, 164, 164, 179, 179]}}, "density_of_states": {"bin_width_cm-1": 10, "percent_of_modes": [0, 1, 3, 6, 9, 13, 8, 5, 7, 4, 4, 3, 11, 9, 3, 5, 3, 4, 1]}, "mean_frequency_cm-1": 94, "mean_frequency_by_element_cm-1": {"Cs": 53, "Y": 121, "Cd": 100, "Te": 96}, "debye_temperature_of_the_mean_frequency_K": 180, "widest_gap_cm-1": 0, "zero_point_energy_meV_per_atom": 17.4, "vibrational_free_energy_meV_per_atom": {"50 K": 15, "100 K": 7, "200 K": -26, "298 K": -70, "600 K": -251, "1000 K": -551}, "vibrational_entropy_J_per_K_mol_atoms": {"50 K": 10.2, "100 K": 22.8, "200 K": 38.5, "298 K": 48.2, "600 K": 65.4, "1000 K": 78.1}, "isochoric_heat_capacity_J_per_K_mol_atoms": {"50 K": 14.4, "100 K": 21.1, "200 K": 23.8, "298 K": 24.4, "600 K": 24.8, "1000 K": 24.9}, "isochoric_specific_heat_at_298_K_J_per_g_K": 0.204, "mean_on_site_force_constant_N_per_m": {"Cs": 24, "Y": 86, "Cd": 83, "Te": 81}, "rms_displacement_along_one_axis_at_298_K_Å": {"Cs": 0.161, "Y": 0.116, "Cd": 0.134, "Te": 0.119}, "rms_displacement_along_one_axis_at_0_K_Å": {"Cs": 0.051, "Y": 0.044, "Cd": 0.046, "Te": 0.042}, "rms_displacement_by_axis_at_298_K_Å": {"Cs": {"a": 0.15, "b": 0.145, "c": 0.186}, "Y": {"a": 0.104, "b": 0.135, "c": 0.107}, "Cd": {"a": 0.128, "b": 0.154, "c": 0.117}, "Te": {"a": 0.115, "b": 0.126, "c": 0.115}}}, "structure": {"cell": {"a": 4.499, "b": 16.714, "c": 11.791}, "sites": [["Cs", "4c", 0, 0.2514, 0.25], ["Y", "4a", 0, 0, 0], ["Cd", "4c", 0, 0.5411, 0.25], ["Te", "4c", 0, 0.9358, 0.25], ["Te", "8f", 0, 0.3751, 0.5455]], "relaxed_in": "r²SCAN+rVV10", "starting_structure": "a calculated one, made by putting other elements into a structure from the Materials Project or the Crystallography Open Database and relaxing it with the learned potential PET-OMat"}, "ground_state": {"method": "r²SCAN+rVV10", "program": "dft", "energy_above_hull_meV_per_atom": 0, "magnetic_order": "none"}, "notes_on_the_results": {"notes": ["The zone's boundary is listed only where a wave doubles the cell. The softest mode there has 61% of its kinetic energy on Te, 18% on Y and 18% on Cd, and moves the atoms mostly along c.", "The spectrum has no gap wider than 6 cm⁻¹."]}, "run_times": {"this_property": ["r²SCAN+rVV10 single point (12 atoms, 80 k-points): 43 s on 4 vCPUs (Intel Xeon).", "r²SCAN+rVV10 single point, 55 runs: from 16 s (12 atoms, 80 k-points) to 78 s (24 atoms, 40 k-points) on 16 vCPUs (Intel Xeon), summing to 44 min.", "r²SCAN DFPT permittivity and Born charges with their ground state (12 atoms, 48 k-points, 216-point k-mesh for the density and further k-points of its own for the field's response): 2.4 min on 16 vCPUs (Intel Xeon).", "phonopy, phonon spectrum and thermal properties from given force constants (12 atoms): 4 s on 4 vCPUs (Intel Xeon).", "phonopy, phonon density of states from given force constants (12 atoms): 2 s on 4 vCPUs (Intel Xeon).", "phonopy, phonon dispersion from given force constants (12 atoms): 1 s on 4 vCPUs (Intel Xeon).", "Together these used 12 vCPU-hours."]}}